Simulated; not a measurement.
{"step": "CoF* → Co* + F*", "face": "CoSi₂(110)", "about": "Part of a network of reactions for the thermal atomic layer deposition of CoSi2 on itself. The slab was cut from the crystal at rev-vdW-DF2's lattice (a = 5.349 Å), and is 7.6 Å thick, with its lowest 60% of atoms held and Co and Si outermost. In rev-vdW-DF2 its surface energy is 16% above that of the lowest face that was tried, (111), at chemical potentials midway between those of the film's equilibria with its two neighbouring solids. In rev-vdW-DF2's tests of this slab with Cl, CO and an adatom, a finer k-mesh than the energies' moved an energy of adsorption by up to 0.03 eV (1.8%), a wider cell (where the site was the same) by 0.02 eV (1.3%), and more held layers by 0.03 eV (1.8%), where the percentages are of those energies' mean size.", "method": "Plane-wave PAW DFT in our DFT code. rev-vdW-DF2 made the structures and vibrations, from starts that learned potentials proposed, and r²SCAN+rVV10, optB88-vdW and RPBE are single points on those structures. optB88-vdW is close kin to rev-vdW-DF2, so their agreement shows little, and RPBE has no dispersion, so it binds large fragments too weakly. A star marks what is adsorbed. Each fragment is alone in its cell on a clean face, where a film that grows is crowded and rough. Energies are electronic, with no zero-point energy unless they say so. The slab is Co30Si60, with its lowest 54 atoms held, in a cell of 1.21 nm² by 25 Å, with a dipole correction. Its k-mesh is 2×2 shifted for structures and 3×3 shifted for energies, which are extrapolated from a Gaussian smearing of 0.2 eV. Each energy had a search for lower electronic states. rev-vdW-DF2's also tested for a magnet, and the other methods have spin only where it found one. Wavenumbers are with the slab held still, so by the reduced mass the stretch of a bond to one of its atoms is too low, by up to about half where that atom is much the lighter. Reactants and products are each at their lowest found, and apart, from runs that aren't among those timed here. Atoms count as bonded within 1.22 times the sum of their covalent radii plus 0.1 Å, and hollows of different stacking aren't told apart.", "search": "The learned potential PET-MAD began 18 scans and 40 guesses with the bonds half made, and refined the lowest, which it also tried at 24 other places. Another learned potential climbed from 32 copies of the lowest tops. DFT tried 2 of the lowest paths, and a lower one may exist. Moves between sites and conformers are taken to be faster than the step. One calculator jumped between all these structures, which is the likely cause of any warning on its trajectory's energy.", "known_errors": ["Against 15 barriers of small molecules on Ru, Rh, Ir and NiAl, derived from measurements (three are those of functionals that match molecular beams, one of them RPBE), the mean absolute error was 0.41 eV (46% of the mean size) in rev-vdW-DF2, 0.50 (55%) in r²SCAN+rVV10, 0.35 (39%) in optB88-vdW and 0.16 (18%) in RPBE. On average rev-vdW-DF2 put the 7 from the gas 0.56 eV (77%) too low, the 5 splittings on the surface 0.29 eV (31%) too low and the 3 recombinations 0.28 eV (22%) too high. In rev-vdW-DF2, 29 differences between them of over 0.2 eV (0.87 on average) were 58% off, and 86% had the right sign. So rev-vdW-DF2 missed our pass mark (0.2 eV and 25%, with differences under 50% off and 85% right in sign). RPBE met it. Trends between faces are barely tested. No measured case had a halogen, a precursor or a large ligand, or was on Mo or a silicide.", "In all 26 whole reactions that were checked against tabulated enthalpies (of metal halides, carbonyls and RuO₄), all four methods put the way from the gaseous precursor to the film too far uphill, by a mean 1.6 to 1.9 eV a molecule (47% to 57% of the mean size). Their spread doesn't show this error, and how it's shared among the steps is unknown.", "A random 162 steps were searched again on PET-MAD alone, about three times as hard and from another seed. In rev-vdW-DF2 its top was over 0.1 eV lower (about 14% of a typical barrier) in 24, and that much higher in 11. Only 10 of the lower ones were converged saddles that lead to the products, and those were at most 0.5 eV lower.", "As a test of the program alone, VASP made r²SCAN+rVV10 single points on the same structures for 1099 steps of smaller fragments without spin. Its barriers differed from our DFT code's by a mean 0.004 eV (0.6% of their mean size), and by at most 0.03."], "outcome": "The top is a saddle that was converged on DFT's forces, with a negative curvature along its mode. DFT relaxations from its two sides gave the structures before and after it. Those could stop at 0.05 eV/Å, so either may be a shelf and no true minimum.", "top_above_the_reactants_eV": {"rev-vdW-DF2": 0.72, "r²SCAN+rVV10": 0.82, "optB88-vdW": 0.67, "RPBE": 0.87, "range": "0.20 eV, 26% of their mean size (0.15 eV without RPBE)"}, "reaction_energy_eV": {"rev-vdW-DF2": -2.37, "r²SCAN+rVV10": -2.1, "optB88-vdW": -2.3, "RPBE": -2.09, "range": "0.28 eV, 13% of their mean size (0.27 eV without RPBE)", "signs": "agree"}, "rates": {"about": "By transition-state theory, at kT/h over the highest in free energy of the top and the two sides, with no tunnelling, diffusion or count of equivalent paths. Where two fragments meet, a constant is per site, and is to be multiplied by both coverages. The adsorbate's atoms vibrate harmonically on a rigid slab, with imaginary modes and those under 50 cm⁻¹ raised to that, which understates the entropy of what is loosely bound.", "°C": [200, 300, 400], "forward": {"rev-vdW-DF2_zero_point_change_to_the_top_eV": 0.0, "rev-vdW-DF2_prefactor_over_the_top_at_300_°C_per_s": "1.0e+12", "log10_rate_constant_per_s": {"rev-vdW-DF2": [4.4, 5.7, 6.6], "r²SCAN+rVV10": [3.3, 4.8, 5.9], "optB88-vdW": [4.9, 6.1, 7.0], "RPBE": [2.8, 4.4, 5.5], "range": [2.1, 1.7, 1.5], "range_without_RPBE": [1.6, 1.3, 1.1]}}, "backward": {"rev-vdW-DF2_zero_point_change_to_the_top_eV": -0.03, "rev-vdW-DF2_prefactor_over_the_top_at_300_°C_per_s": "1.2e+13", "log10_rate_constant_per_s": {"rev-vdW-DF2": [-19.6, -13.9, -9.8], "r²SCAN+rVV10": [-17.8, -12.4, -8.6], "optB88-vdW": [-18.3, -12.8, -8.9], "RPBE": [-18.3, -12.8, -8.9], "range": [1.8, 1.5, 1.2], "range_without_RPBE": [1.8, 1.5, 1.2]}}}, "in_rev-vdW-DF2": {"apart": {"CoF*": "Co to 2 Co and 4 Si", "Co*": "Co to 4 Co and 6 Si", "F*": "F to 1 Si"}, "along_the_path": {"before": {"eV_against_the_top_on_the_structures_mesh": -0.57, "parting_Co1–F2_Å": 1.74, "bonded": "Co to 2 Co and 2 Si"}, "top": {"eV_against_the_top_on_the_structures_mesh": 0.0, "parting_Co1–F2_Å": 1.88, "bonded": "Co to 2 Co and 2 Si; F to 1 Si"}, "after": {"eV_against_the_top_on_the_structures_mesh": -0.67, "parting_Co1–F2_Å": 3.59, "bonded": "Co to 2 Co and 2 Si; F to 1 Si"}}, "at_the_top": {"bonds_to_the_slab_Å": {"Co1–Si(s)": [2.15, 2.19], "Co1–Co(s)": [2.42, 2.44], "F2–Si(s)": [2.26]}, "own_bonds_Å": {"Co1–F2": 1.88}, "bader_charge_e": -0.62, "bader_charges_e": {"Co1": 0.07, "F2": -0.69}, "work_function_eV": {"clean": 5.09, "with_it": 5.15}, "d_band_centre_of_the_bonded_atoms_when_clean_eV": -1.17, "moment_of_the_cell_μB": 1.38, "largest_move_of_a_slab_atom_Å": 0.29, "wavenumbers_cm-1": "144i 74 94 163 235 474", "structure_Å": "Co1 0.00 0.00 1.56; F2 -1.69 -0.58 2.13; Co(s) -0.56 1.79 -0.01; Co(s) 0.69 -1.72 0.00; Si(s) 1.53 0.56 0.10; Si(s) -1.29 -0.44 -0.09"}}, "run_times": ["a search for a fragment's poses with the learned potential PET-MAD (92 atoms): 250 s on 16 vCPUs (AMD EPYC).", "a search for a step's saddles with the learned potential PET-MAD (92 atoms): 1,028 s on 16 vCPUs (Intel Xeon).", "rev-vdW-DF2 search for a saddle and its ends in our DFT code, with the learned potential PET-MAD choosing the steps, 2 runs (92 atoms): 1,081 to 1,147 s each on 16 vCPUs (AMD EPYC, Intel Xeon).", "rev-vdW-DF2 relaxation of a slab in our DFT code (90 atoms): 25 s on 16 vCPUs (AMD EPYC).", "rev-vdW-DF2 single point on a slab in our DFT code, with a search for lower electronic states, 3 runs (90 to 92 atoms): 59 to 470 s each on 16 vCPUs (AMD EPYC, Intel Xeon).", "r²SCAN+rVV10 single point on a slab in our DFT code, with a search for lower electronic states, 2 runs (90 to 92 atoms): 132 to 733 s each on 16 vCPUs (AMD EPYC, Intel Xeon).", "optB88-vdW single point on a slab in our DFT code, with a search for lower electronic states, 2 runs (90 to 92 atoms): 154 to 465 s each on 16 vCPUs (Intel Xeon).", "RPBE single point on a slab in our DFT code, with a search for lower electronic states, 2 runs (90 to 92 atoms): 38 to 203 s each on 16 vCPUs (AMD EPYC).", "searches for saddles and their ends with a learned potential, and not DFT (92 atoms): 7 s on one shared H100.", "rev-vdW-DF2 force constants of an adsorbate by finite differences in our DFT code (92 atoms): 1,357 s on 16 vCPUs (Intel Xeon)."]}